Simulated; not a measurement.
{"formula": "La2Pd12Si7", "space_group": "P-3", "property": "optical response and colour of a metal", "method": {"name": "r²SCAN", "program": "dft", "known_error": "In our tests on 21 metals, its reflectance near 633 nm missed the measured one by 4 percentage points in the median, but by 19 to 28 in copper, TiN and AuAl₂, and in an earlier test by 38 in VN."}, "notes": ["The spectrum is that of independent particles, without local fields or spin–orbit coupling. The free electrons' damping isn't calculated, but taken as 0.1 eV. The transitions between bands are smeared by 0.1 eV, and their lifetimes, which would smooth peaks and dips, are left out.", "A reflectance is a flat surface's at normal incidence, and the colour is that of its mirror reflection in daylight. They and ε are means over polarisations. The film is free-standing and has that mean ε, and the sunlight is AM1.5G. The sphere is far smaller than the wavelength, and a value for a range is a mean over photon energy.", "r²SCAN misplaces the f levels of La, so the transitions from or to them are unreliable.", "The lowest plasmon is taken as the first energy at which ε₁ rises through zero with an ε₂ under 2, or under 5 if that zero is sharp. The strongest peak of energy loss can lie far higher. Over 8 eV ε₁ often grazes zero, so the plasmon can be many eV wide, and another zero could have counted. Its energy hasn't been tested against measurement."], "structure": {"cell": {"a": 9.992, "c": 3.924}, "sites": [["La", "2d", "1/3", "2/3", 0.2516], ["Pd", "6g", 0.059, 0.4384, 0.7484], ["Pd", "6g", 0.1119, 0.255, 0.2493], ["Si", "1a", 0, 0, 0], ["Si", "6g", 0.1107, 0.71, 0.7496]], "relaxed_in": "r²SCAN", "starting_structure": "a calculated one from the Alexandria database"}, "values": {"unscreened_plasma_energy_of_free_electrons_eV": 2.5, "least_unscreened_plasma_energy_over_polarisations_eV": 2.24, "polarisation_of_plasmon_and_onset": "along c", "lowest_plasmon_eV": 16.24, "interband_onset_eV": null, "reflectance_percent": {"450 nm": 47, "550 nm": 50, "633 nm": 54, "650 nm": 55}, "permittivity_at_633_nm": {"ε1": -2.8, "ε2": 16}, "interband_ε2": {"0.5 eV": 80, "0.75 eV": 56, "1 eV": 47, "1.25 eV": 31, "1.5 eV": 22, "2 eV": 15, "3 eV": 10, "5 eV": 8.0}, "plasmonic_quality_−ε1/ε2_at_633_nm": 0.18, "colour_CIELAB": {"L*": 76, "a*": 1, "b*": 4, "C*": 4}, "sunlight_absorbed_by_an_opaque_piece_percent": 42, "daylight_through_a_10_nm_film_percent": 30, "width_of_hyperbolic_range_eV": 0.0, "absorption_of_a_small_sphere_in_water_um2_per_um3": {"400 to 700 nm": 19, "700 to 1350 nm": 5.4}, "mean_interband_ε2_from_800_to_2500_nm": 45}, "ground_state": {"method": "r²SCAN", "program": "dft", "energy_above_hull_meV_per_atom": 0, "magnetic_order": "none"}, "notes_on_the_results": {"notes": ["The free electrons' plasma energy is 2.50 eV (2.2 across c and 2.9 along c). The plasmon is given for light polarised along c, where the crystal conducts best. That polarisation's ε₁ first rises through zero at 3.09 eV, but with an ε₂ of 8.7 that is too damped to count as a plasmon. The lowest zero that is sharp, or has little loss, is the plasmon at 16.24 eV.", "For light polarised along c, the ε₂ of the transitions between bands is already over 1 at 0.3 eV, the lowest energy that is looked at, so no onset is given. A clear window, in which it stays under 1 just above the plasmon, is looked for only where the plasmon lies under 5 eV.", "At 633 nm, depending on the polarisation, it reflects 53% across c and 57% along c, a contrast of 4 points.", "The absorption of a small sphere of it in water has no strong, clear peak between 0.5 and 5 eV, but rises to 53 μm² per μm³ by 5 eV. The sphere's plasmon needs ε₁ near −3.5 and a small ε₂.", "From 4.81 eV to 5.68 eV, ε₁ is negative for one polarisation and positive for another, and that is the widest of several such stretches. But to count as hyperbolic it has to be larger in size than ε₂ in both, and no such range is 0.05 eV wide. Within that stretch it comes nearest at 5.27 eV, where ε is 0.52 + 7.9i across c and −0.49 + 7.1i along c."]}, "run_times": {"this_property": ["r²SCAN single point with independent-particle optics (21 atoms, 192 k-points, 321 bands, k·p interpolation between the k-points): 90 s on 16 vCPUs (AMD EPYC)."]}}